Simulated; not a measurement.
{"step": "CH3C(CH2)C(CH3)CH2O* → CH3C(CH2)C(CH3)CHO* + H*", "face": "Ru(10-15)", "about": "Part of a network of reactions for the thermal atomic layer deposition of Ru on itself. The slab was cut from the crystal at rev-vdW-DF2's lattice (a = 2.711, c = 4.276 Å), and is 7.2 Å thick, with its lowest 50% of atoms held. It has narrow (0001) terraces, between steps of both close-packed sorts. In rev-vdW-DF2's tests of this slab with Cl, CO and an adatom, a finer k-mesh than the energies' moved an energy of adsorption by up to 0.01 eV (0.6%), a wider cell (where the site was the same) by 0.01 eV (0.6%), and more held layers by 0.13 eV (7.0%), where the percentages are of those energies' mean size.", "method": "Plane-wave PAW DFT in our DFT code. rev-vdW-DF2 made the structures and vibrations, from starts that learned potentials proposed, and r²SCAN+rVV10, optB88-vdW and RPBE are single points on those structures. optB88-vdW is close kin to rev-vdW-DF2, so their agreement shows little, and RPBE has no dispersion, so it binds large fragments too weakly. A star marks what is adsorbed. Each fragment is alone in its cell on a clean face, where a film that grows is crowded and rough. Energies are electronic, with no zero-point energy unless they say so. The slab is Ru80, with its lowest 40 atoms held, in a cell of 1.35 nm² by 25 Å, with a dipole correction. Its k-mesh is 2×2 shifted for structures and 3×3 for energies, which are extrapolated from a Gaussian smearing of 0.2 eV. Each energy had a search for lower electronic states. rev-vdW-DF2's also tested for a magnet, and the other methods have spin only where it found one. Wavenumbers are with the slab held still, so by the reduced mass the stretch of a bond to one of its atoms is too low, by up to about half where that atom is much the lighter. Reactants and products are each at their lowest found, and apart, from runs that aren't among those timed here. Atoms count as bonded within 1.22 times the sum of their covalent radii plus 0.1 Å, and hollows of different stacking aren't told apart.", "search": "The learned potential PET-MAD began 18 scans and 40 guesses with the bonds half made, and refined the lowest, which it also tried at 24 other places. Another learned potential climbed from 32 copies of the lowest tops. DFT tried 4 of the lowest paths, and a lower one may exist. Moves between sites and conformers are taken to be faster than the step. One calculator jumped between all these structures, which is the likely cause of any warning on its trajectory's energy.", "known_errors": ["Against 15 barriers of small molecules on Ru, Rh, Ir and NiAl, derived from measurements (three are those of functionals that match molecular beams, one of them RPBE), the mean absolute error was 0.41 eV (46% of the mean size) in rev-vdW-DF2, 0.50 (55%) in r²SCAN+rVV10, 0.35 (39%) in optB88-vdW and 0.16 (18%) in RPBE. On average rev-vdW-DF2 put the 7 from the gas 0.56 eV (77%) too low, the 5 splittings on the surface 0.29 eV (31%) too low and the 3 recombinations 0.28 eV (22%) too high. In rev-vdW-DF2, 29 differences between them of over 0.2 eV (0.87 on average) were 58% off, and 86% had the right sign. So rev-vdW-DF2 missed our pass mark (0.2 eV and 25%, with differences under 50% off and 85% right in sign). RPBE met it. Trends between faces are barely tested. No measured case had a halogen, a precursor or a large ligand, or was on Mo or a silicide.", "A random 162 steps were searched again on PET-MAD alone, about three times as hard and from another seed. In rev-vdW-DF2 its top was over 0.1 eV lower (about 14% of a typical barrier) in 24, and that much higher in 11. Only 10 of the lower ones were converged saddles that lead to the products, and those were at most 0.5 eV lower.", "As a test of the program alone, VASP made r²SCAN+rVV10 single points on the same structures for 1099 steps of smaller fragments without spin. Its barriers differed from our DFT code's by a mean 0.004 eV (0.6% of their mean size), and by at most 0.03."], "outcome": "The top is a saddle that was converged on DFT's forces, with a negative curvature along its mode. DFT relaxations from its two sides gave the structures before and after it. Those could stop at 0.05 eV/Å, so either may be a shelf and no true minimum.", "top_above_the_reactants_eV": {"rev-vdW-DF2": 0.73, "r²SCAN+rVV10": 0.72, "optB88-vdW": 0.82, "RPBE": 0.84, "range": "0.12 eV, 15% of their mean size (0.10 eV without RPBE)"}, "reaction_energy_eV": {"rev-vdW-DF2": -0.77, "r²SCAN+rVV10": -0.88, "optB88-vdW": -0.69, "RPBE": -0.69, "range": "0.19 eV, 25% of their mean size (0.19 eV without RPBE)", "signs": "agree"}, "rates": {"about": "By transition-state theory, at kT/h over the highest in free energy of the top and the two sides, with no tunnelling, diffusion or count of equivalent paths. Where two fragments meet, a constant is per site, and is to be multiplied by both coverages. The adsorbate's atoms vibrate harmonically on a rigid slab, with imaginary modes and those under 50 cm⁻¹ raised to that, which understates the entropy of what is loosely bound.", "°C": [200, 300, 400], "forward": {"rev-vdW-DF2_zero_point_change_to_the_top_eV": -0.16, "rev-vdW-DF2_prefactor_over_the_top_at_300_°C_per_s": "9.8e+12", "log10_rate_constant_per_s": {"rev-vdW-DF2": [6.9, 8.0, 8.8], "r²SCAN+rVV10": [7.0, 8.1, 8.9], "optB88-vdW": [5.9, 7.2, 8.1], "RPBE": [5.7, 7.0, 8.0], "range": [1.3, 1.1, 0.9], "range_without_RPBE": [1.1, 0.9, 0.8]}}, "backward": {"rev-vdW-DF2_zero_point_change_to_the_top_eV": -0.02, "rev-vdW-DF2_prefactor_over_the_top_at_300_°C_per_s": "7.8e+12", "log10_rate_constant_per_s": {"rev-vdW-DF2": [-2.9, -0.1, 1.9], "r²SCAN+rVV10": [-3.8, -0.9, 1.2], "optB88-vdW": [-3.0, -0.2, 1.8], "RPBE": [-3.2, -0.4, 1.6], "range": [0.9, 0.8, 0.7], "range_without_RPBE": [0.9, 0.8, 0.7]}}}, "in_rev-vdW-DF2": {"apart": {"CH3C(CH2)C(CH3)CH2O*": "C to 1 Ru (×3); O to 1 Ru", "CH3C(CH2)C(CH3)CHO*": "C to 1 Ru (×4); O to 1 Ru", "H*": "H to 2 Ru"}, "along_the_path": {"before": {"eV_against_the_top_on_the_structures_mesh": -0.71, "parting_C14–H15_Å": 1.11, "bonded": "C to 1 Ru (×3); O to 1 Ru"}, "top": {"eV_against_the_top_on_the_structures_mesh": 0.0, "parting_C14–H15_Å": 1.38, "bonded": "C to 1 Ru (×4); H to 1 Ru; O to 1 Ru"}, "after": {"eV_against_the_top_on_the_structures_mesh": -0.69, "parting_C14–H15_Å": 2.56, "bonded": "C to 1 Ru (×4); H to 2 Ru; O to 1 Ru"}}, "at_the_top": {"bonds_to_the_slab_Å": {"C1–Ru(s)": [2.17], "C4–Ru(s)": [2.22], "C9–Ru(s)": [2.23], "C14–Ru(s)": [2.28], "H15–Ru(s)": [1.77], "O17–Ru(s)": [2.04]}, "own_bonds_Å": {"C1–C4": 1.48, "C4–C5": 1.51, "C4–C9": 1.44, "C9–C10": 1.51, "C9–C14": 1.51, "C14–H15": 1.38, "C14–O17": 1.34}, "bader_charge_e": -0.64, "bader_charges_e": {"C1": -0.2, "C4": -0.08, "C5": 0.02, "C9": -0.11, "C10": 0.01, "C14": 0.57, "O17": -1.0}, "work_function_eV": {"clean": 4.87, "with_it": 4.49}, "d_band_centre_of_the_bonded_atoms_when_clean_eV": -1.32, "largest_move_of_a_slab_atom_Å": 0.11, "wavenumbers_cm-1": "467i 58 63 85 161 184 193 208 254 311 334 361 382 413 432 523 559 591 647 669 825 866 899 958 981 997 1001 1090 1142 1152 1190 1219 1285 1348 1349 1375 1388 1413 1427 1435 1439 1608 2854 2897 2902 2944 2955 2969 3008 3020 3053", "structure_Å": "C1 0.00 0.00 1.96; H2 -0.98 -0.41 2.25; H3 0.83 -0.55 2.44; C4 0.15 1.46 2.05; C5 1.47 1.96 2.60; H6 2.30 1.35 2.21; H7 1.67 3.01 2.36; H8 1.46 1.85 3.70; C9 -1.02 2.29 1.91; C10 -2.41 1.74 2.14; H11 -2.59 1.63 3.23; H12 -2.58 0.77 1.67; H13 -3.17 2.43 1.75; C14 -1.01 3.80 1.98; H15 -1.84 4.16 0.94; H16 -1.75 4.21 2.70; O17 0.12 4.52 1.88; Ru(s) 0.20 -0.74 -0.07; Ru(s) -0.16 1.88 -0.11; Ru(s) -0.45 4.59 -0.08"}}, "run_times": ["a search for a fragment's poses with the learned potential PET-MAD (97 atoms): 877 s on 16 vCPUs (AMD EPYC).", "a search for a step's saddles with the learned potential PET-MAD (97 atoms): 746 s on 16 vCPUs (Intel Xeon).", "rev-vdW-DF2 search for a saddle and its ends in our DFT code, with the learned potential PET-MAD choosing the steps, 2 runs (97 atoms): 1,289 to 1,734 s each on 16 vCPUs (AMD EPYC).", "rev-vdW-DF2 relaxation of a slab in our DFT code (80 atoms): 45 s on 16 vCPUs (AMD EPYC).", "rev-vdW-DF2 single point on a slab in our DFT code, with a search for lower electronic states, 3 runs (80 to 97 atoms): 31 to 1,044 s each on 16 vCPUs (AMD EPYC).", "r²SCAN+rVV10 single point on a slab in our DFT code, with a search for lower electronic states, 2 runs (80 to 97 atoms): 170 to 452 s each on 16 vCPUs (AMD EPYC, Intel Xeon).", "optB88-vdW single point on a slab in our DFT code, with a search for lower electronic states, 2 runs (80 to 97 atoms): 45 to 91 s each on 16 vCPUs (AMD EPYC).", "RPBE single point on a slab in our DFT code, with a search for lower electronic states, 2 runs (80 to 97 atoms): 39 to 58 s each on 16 vCPUs (AMD EPYC).", "searches for saddles and their ends with a learned potential, and not DFT (97 atoms): 18 s on one shared H100.", "rev-vdW-DF2 force constants of an adsorbate by finite differences in our DFT code, 3 runs (97 atoms): 644 to 1,178 s each on 16 vCPUs (AMD EPYC)."]}